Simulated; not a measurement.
{"formula": "K4ScPa3Te8", "space_group": "R-3m", "property": "Bader charges", "method": {"name": "r²SCAN+rVV10, with Bader's analysis of the density", "program": "our DFT code", "known_error": "In our tests on over 100 crystals, our DFT code's and VASP's mean charges of an element differed by 0.01 e in the median, and by about 0.3 e at most, in perchlorates, where our DFT code's match a calculation with all the electrons."}, "notes": ["A Bader charge is not an oxidation state: in a salt it's usually smaller, and in an alloy it also counts how the atoms share the space.", "Our own script averages the atoms' charges, and gives any maximum of the density on a bond between two like atoms of a non-metal or metalloid to those atoms.", "The values leave out spin–orbit coupling.", "The remaining notes are on the crystal's structure and ground state.", "Few compounds of Pa have been made, so a missing competing phase is likelier than usual.", "A partly filled 5f shell has several states in r²SCAN, and a calculation can end in one that is up to 0.1 eV per atom above the lowest, with another gap and another ranking of the magnetic orders.", "The ground state's band edges weren't searched for again with spin–orbit coupling, so its gap with that may be too wide. The ground state's two gaps alone don't show whether spin–orbit coupling has inverted the bands.", "r²SCAN+rVV10 can choose the wrong magnetic order, or give one to a crystal that really has none."], "caution": "The crystal's structure or ground state is in some doubt; see the notes after the results.", "values": {"mean_charges_e": {"K": 0.78, "Sc": 1.68, "Pa": 1.73, "Te": -1.25}, "mean_basin_volumes_Å3": {"K": 22.0, "Sc": 12.6, "Pa": 24.6, "Te": 47.2}}, "structure": {"cell": {"a": 8.775, "c": 24.845}, "sites": [["K", "3a", 0, 0, 0], ["K", "9e", 0.5, 0, 0], ["Sc", "3b", 0, 0, 0.5], ["Pa", "9d", 0.5, 0, 0.5], ["Te", "6c", 0, 0, 0.241], ["Te", "18h", 0.1596, 0.8404, 0.5709]], "relaxed_in": "r²SCAN+rVV10", "starting_structure": "a calculated one from the Alexandria database"}, "ground_state": {"method": "r²SCAN+rVV10", "program": "our DFT code", "energy_above_hull_meV_per_atom": 14, "magnetic_order": "antiferromagnetic"}, "notes_on_the_results": {"notes": ["The remaining notes are on the crystal's structure and ground state.", "The ground state's moments on protactinium are the spins alone, without the orbital moments that spin–orbit coupling brings. The real moments on protactinium, and their order, may be quite different, or they may vanish.", "In r²SCAN+rVV10, a gap as narrow as this crystal's is often half the real one, or less."]}, "run_times": {"this_property": ["Our DFT code, r²SCAN+rVV10 single point with Bader charges (32 atoms, 256 k-points, spin-polarised): 5.8 min on 16 vCPUs (Intel Xeon)."]}}